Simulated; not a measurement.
{"formula": "Pd4Cu3Zn2", "space_group": "P-3m1", "property": "relaxed structure and formation energy", "method": {"name": "r²SCAN", "program": "dft", "known_error": "On alloys and other crystals with few anions or none in our tests, it missed measured formation enthalpies by 0.05 eV per atom and volumes by 1.5% on average. Its competing phases and elements may have used any of our builds. Put on one zero, their energies agreed within 0.13 meV per atom in nine of ten, but about one magnetic run in fifty ended in another state."}, "notes": ["The hull is built from a list of measured and predicted phases of these elements, in the same method. Most of those were relaxed by a learned potential and then loosely by DFT, which in a few left the potential's cell as it was.", "In our tests the cohesive energies of 22 transition metals missed by 0.4 eV per atom on average, and a compound carries its elements' errors in proportion.", "The states at the Fermi level are averaged over about 0.1 eV.", "A label such as Pd1 counts that element's sites, in the structure's order.", "The formation energy is relative to fcc Pd (ferromagnetic in r²SCAN, unlike the real metal; the moments lower that metal by about 10 meV per Pd atom), fcc Cu and hcp Zn.", "Our list of phases has no other structure of this formula, so none was compared."], "structure": {"cell": {"a": 4.203, "c": 7.868}, "sites": [["Pd", "2c", 0, 0, 0.3277], ["Pd", "2d", "1/3", "2/3", 0.1126], ["Cu", "1a", 0, 0, 0], ["Cu", "2d", "1/3", "2/3", 0.4616], ["Zn", "2d", "1/3", "2/3", 0.7799]], "relaxed_in": "r²SCAN", "before_relaxation": {"source": "a calculated one from the Alexandria database", "space_group": "C2/m", "cell": {"a": 8.003, "b": 3.967, "c": 8.067, "beta": 101.19}, "sites": [["Pd", "4i", 0.0119, 0, 0.3327], ["Pd", "4i", 0.3357, 0, 0.1133], ["Cu", "2a", 0, 0, 0], ["Cu", "4i", 0.3398, 0, 0.453], ["Zn", "4i", 0.3261, 0, 0.7776]]}}, "values": {"formation_energy_eV_per_atom": -0.322, "energy_above_hull_meV_per_atom": 52, "cohesive_energy_eV_per_atom": 3.77, "band_gap_eV": 0.0, "states_at_fermi_level_per_eV_per_atom": 0.31, "unenhanced_sommerfeld_coefficient_mJ_per_K2_per_mol_of_atoms": 0.73, "density_g_per_cm3": 10.31, "volume_Å3_per_atom": 13.37, "magnetic_order": "none", "dimensions_of_bonding": 3, "is_polar": false, "nearest_neighbours_Å": {"Cu–Cu": 2.5, "Cu–Zn": 2.5, "Pd–Zn": 2.57, "Pd–Cu": 2.58}, "neighbours": {"Pd1": "3 Zn at 2.57 Å, 7 Cu (1 at 2.58, 3 at 2.65 and 3 at 2.94 Å) and 4 Pd (1 at 2.71 and 3 at 2.96 Å)", "Pd2": "4 Zn (3 at 2.57 and 1 at 2.62 Å), 4 Cu (3 at 2.58 and 1 at 2.75 Å) and 6 Pd (3 at 2.96 and 3 at 3.00 Å)", "Cu1": "8 Pd at 2.58 Å and 6 Zn at 2.98 Å", "Cu2": "3 Cu at 2.50 Å, 1 Zn at 2.50 Å and 7 Pd (3 at 2.65, 1 at 2.75 and 3 at 2.94 Å)", "Zn": "4 Cu (1 at 2.50 and 3 at 2.98 Å) and 7 Pd (6 at 2.57 and 1 at 2.62 Å)"}, "lowest_mixture_of_other_formulas": [{"formula": "Pd2CuZn", "space_group": "Fm-3m", "share_of_atoms": 0.889, "formation_energy_eV_per_atom": -0.421, "structure_is_from": "the Materials Project"}, {"formula": "Cu", "share_of_atoms": 0.111}], "energy_above_that_mixture_meV_per_atom": 52}, "notes_on_the_results": {"notes": ["DFT reaches this structure both by itself and after a learned potential has taken the relaxation's first steps. No distortion of lower symmetry was looked for, except any that an order of spins or orbitals brings, so the crystal may be unstable against one.", "The crystal's relaxation began in space group C2/m with 9 atoms in the primitive cell, and ended within 0.03 Å of the higher symmetry of space group P-3m1.", "No lower state came from starting with parallel spins."]}, "run_times": {"relaxation_and_ground_state": ["The learned potential PET-MAD, first guess at the structure, which DFT may not use (9 atoms): 11 s on 4 vCPUs (AMD EPYC).", "r²SCAN single point, 3 runs (9 atoms): from 21 s (288 k-points, light settings) to 36 s (96 k-points, spin-polarised) on 4 vCPUs (Intel Xeon), summing to 88 s.", "r²SCAN single point, 2 runs (9 atoms, 288 k-points, spin-polarised, light settings): 5 to 7 s each on 16 vCPUs (AMD EPYC).", "r²SCAN relaxation, 4 runs (9 atoms): from 8 s (324 k-points, 3 steps) to 17 s (324 k-points, 6 steps) on 16 vCPUs, summing to 47 s.", "r²SCAN relaxation (9 atoms, 120 k-points, 5 steps): 37 s on 4 vCPUs (Intel Xeon).", "r²SCAN single point with band energies (9 atoms, 360 k-points, bands at 464 k-points): 17 s on 16 vCPUs (AMD EPYC).", "Together these used 29 vCPU-minutes."]}}